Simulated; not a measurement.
{"formula": "CaInBr3", "space_group": "Cmcm", "property": "Seebeck coefficient against doping and temperature", "of": {"carriers": "holes"}, "method": {"name": "Boltzmann equation at a constant relaxation time, on r²SCAN's bands with spin–orbit coupling and without rVV10", "program": "The DFT code and BoltzTraP2 26.3.1", "known_error": "In our only tests with gaps over 1 eV in r²SCAN, on three oxides and TiCoSb, whose gaps reach 2.2 eV, it fell short of all 14 measured coefficients, typically by a third. Our checks add no k-points between the lines that a note describes, so a value can occasionally be off by several times what they show, above all where many bands cross near an edge, as in a supercell."}, "notes": ["Each mass is that of one parabolic band with as many holes and the same conductivity or Seebeck coefficient.", "The values without an axis are for grains of all orientations side by side.", "While one sign of carrier conducts, the coefficient depends on how the relaxation time changes with energy, and not on its length. The second set of values has scattering in proportion to the density of states, which in doped crystals missed measurements by more, nearly always falling short, and sometimes had the wrong sign.", "The highest power factor is sought among the dopings of 10¹⁷ to 10²¹ per cm³ that give the coefficient the carriers' own sign, and leave the Fermi level within 0.5 eV of the gap.", "Doping only moves the Fermi level in the static crystal's bands, which is crude at 10²¹ per cm³. Phonon drag and polarons are left out, and whether the crystal can be so doped or so heated isn't calculated.", "The remaining notes are on the crystal's structure and ground state.", "The gap of a halide in r²SCAN+rVV10 is typically 25 to 35% too narrow, by our tests."], "structure": {"cell": {"a": 4.223, "b": 13.864, "c": 10.828}, "sites": [["Ca", "4a", 0, 0, 0], ["In", "4c", 0, 0.2601, 0.25], ["Br", "4c", 0, 0.9328, 0.25], ["Br", "8f", 0, 0.3626, 0.5469]], "relaxed_in": "r²SCAN+rVV10", "starting_structure": "a calculated one from the Materials Project"}, "values": {"net_doping_per_cm3": [1e+18, 1e+19, 1e+20, 1e+21], "seebeck_coefficient_microvolt_per_K": {"300 K": [549, 353, 171, 57], "600 K": [654, 456, 264, 107], "900 K": [714, 516, 321, 143]}, "seebeck_coefficient_with_scattering_by_density_of_states_microvolt_per_K": {"300 K": [489, 293, 114, 0], "600 K": [581, 383, 191, 38], "900 K": [641, 442, 247, 78]}, "seebeck_coefficient_by_axis_microvolt_per_K": {"a": {"300 K": [555, 358, 178, 76], "600 K": [676, 478, 287, 134], "900 K": [742, 544, 348, 169]}, "b": {"300 K": [536, 339, 154, 17], "600 K": [623, 425, 232, 72], "900 K": [684, 486, 291, 123]}, "c": {"300 K": [554, 357, 176, null], "600 K": [655, 458, 265, null], "900 K": [707, 509, 313, 129]}}, "conductivity_over_relaxation_time_1e18_per_ohm_m_s": {"300 K": [0.017, 0.17, 1.6, 11], "600 K": [0.014, 0.14, 1.3, 9.7], "900 K": [0.011, 0.11, 1.0, 8.3]}, "conductivity_over_relaxation_time_by_axis_1e18_per_ohm_m_s": {"a": {"300 K": [0.014, 0.14, 1.3, 11], "600 K": [0.012, 0.12, 1.2, 10], "900 K": [0.011, 0.11, 1.0, 9.4]}, "b": {"300 K": [0.014, 0.14, 1.3, 5.8], "600 K": [0.0093, 0.092, 0.86, 4.7], "900 K": [0.0063, 0.062, 0.59, 4.0]}, "c": {"300 K": [0.024, 0.24, 2.3, 17], "600 K": [0.02, 0.2, 1.9, 14], "900 K": [0.015, 0.15, 1.5, 12]}}, "fermi_level_below_the_valence_band_top_eV": {"300 K": [-0.1, -0.04, 0.03, 0.18], "600 K": [-0.27, -0.15, -0.02, 0.15], "900 K": [-0.46, -0.28, -0.1, 0.12]}, "conductivity_mass_in_electron_masses": {"300 K": [1.6, 1.6, 1.7, 2.5], "600 K": [2.1, 2.1, 2.2, 2.9], "900 K": [2.7, 2.7, 2.7, 3.4]}, "seebeck_mass_in_electron_masses": {"300 K": [1.5, 1.5, 1.6, 1.9], "600 K": [1.7, 1.7, 1.8, 1.9], "900 K": [1.8, 1.8, 1.9, 1.9]}, "highest_power_factor_over_relaxation_time_1e10_W_per_m_K2_s": {"300 K": 5.0, "600 K": 12, "900 K": 18}, "doping_at_that_power_factor_per_cm3": {"300 K": 2e+20, "600 K": 5e+20, "900 K": 7e+20}, "seebeck_coefficient_at_that_power_factor_microvolt_per_K": {"300 K": 129, "600 K": 152, "900 K": 170}, "gap_of_these_bands_eV": 3.3}, "ground_state": {"method": "r²SCAN+rVV10", "program": "dft", "energy_above_hull_meV_per_atom": 0, "magnetic_order": "none"}, "notes_on_the_results": {"notes": ["The bands have a gap of 3.30 eV, against a gap of 3.34 eV without spin–orbit coupling.", "Within 0.3 eV of their top, the valence bands have maxima at Γ (one valley).", "The sums count the calculated bands' states within 1.2 eV of the band edges, with BoltzTraP2's limit on the Fermi function's argument (fd._FD_XMAX) set to 60. For the second set, our script finds the mean squared velocity at each energy in bins of 0.005 meV, on up to eight randomly shifted k-meshes.", "BoltzTraP2 interpolated the bands from 401 k-points that symmetry leaves distinct, and misses further points near the edges by about 1 meV. The crystal's lattice planes lie up to 10.8 Å apart, so each k-point near a band edge was put on a line of 12 across the zone, at right angles to those planes. As a check, the sums were repeated with lines of half as many, and with a Fourier series that is smoother from one line to the next, each time with other random shifts. That changes the given tables of Seebeck coefficients and conductivities by 5% or less, with a coefficient's size taken as at least 86 μV/K and at most 500. Any that it changes by over 5%, or doesn't give, is null, as is an axis's coefficient wherever its conductivity is. So is any mass or power factor that rests on one, or itself changes by over 10%, or whose best doping isn't settled.", "The remaining notes are on the crystal's structure and ground state.", "An estimate puts this formula's other structure higher. It rests on a stored DFT result in the DFT code's r²SCAN, shifted by a fit to the scale of the DFT code's r²SCAN+rVV10. Only the shift depends on a structure that a learned potential relaxed."]}, "run_times": {"this_property": ["r²SCAN single point, 2 runs (10 atoms): 7 s (48 k-points) and 12 s (144 k-points) on 4 vCPUs (AMD EPYC).", "r²SCAN single point with band energies, 2 runs (10 atoms, 48 k-points): 9 s (bands at 8 k-points) and 15 s (bands at 52 k-points) on 4 vCPUs (AMD EPYC).", "r²SCAN+SOC single point with band energies, 3 runs (10 atoms, 48 k-points): from 14 s (bands at 29 k-points) to 37 s (bands at 127 k-points) on 16 vCPUs (AMD EPYC), summing to 70 s.", "r²SCAN+SOC single point with band energies, 2 runs (10 atoms, 48 k-points): 63 s (bands at 129 k-points) and 69 s (bands at 128 k-points) on 16 vCPUs (Intel Xeon).", "BoltzTraP2, band interpolation and Boltzmann transport, 3 runs (10 atoms, 9 bands): from 7 s (401 irreducible k-points) to 14 s (243 irreducible k-points) on 4 vCPUs (AMD EPYC), summing to 33 s.", "BoltzTraP2, band interpolation and search for valleys (10 atoms, 9 bands, 150 irreducible k-points): 3 s on 4 vCPUs (AMD EPYC).", "Together these used 59 vCPU-minutes."]}}